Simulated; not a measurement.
{"formula": "BaY2CuO5", "space_group": "Pnma", "property": "the electronic and static permittivities, Born charges and optical vibrations at Γ", "method": {"name": "the dielectric response, starting from the crystal as relaxed in r²SCAN", "program": "our DFT code", "run_in": "r²SCAN, with HSE06's ε∞", "as_run": ["Our DFT code calculated the vibrations at Γ and the Born charges in r²SCAN, from the forces and the Berry phases with atoms moved, for the relaxed crystal, in its magnetic order and averaged over that order's domains. Perturbation theory here doesn't take that functional with spin, so the electronic permittivity is HSE06's, on the same structure. In our tests HSE06's electronic permittivity was 5% below the measured one in MnO, and 7 to 25% below PBEsol+U's in four oxides."], "by_quantity": ["birefringence: HSE06, on the structure from r²SCAN, of the electrons alone, at long wavelengths; in size", "electronic permittivity: HSE06, on the structure from r²SCAN", "refractive index: HSE06, on the structure from r²SCAN, of the electrons alone, at long wavelengths"], "in_general": "Perturbation theory gives the electronic permittivity and, except in most magnets, the Born charges. Where it can't take the ground state's functional, another stands in. Harmonic vibrations give the ions' part. Against measurements, r²SCAN's electronic permittivity was typically 5% off (HSE06's 2%), at worst 31% high or 66% low, and the top frequency 3%. Across 120 crystals, r²SCAN's static permittivity was typically 4% off below 20, and 21% above. Our DFT code gives the electrons' response and force constants. A repeat uses VASP. Our own scripts take slopes where runs give only forces or Berry phases, impose symmetry and sum rules, find the modes, and apply Gonze and Lee's formulas."}, "notes": ["Our DFT code calculated the vibrations at Γ and the Born charges in r²SCAN, from the forces and the Berry phases with atoms moved, for the relaxed crystal, in its magnetic order and averaged over that order's domains. Perturbation theory here doesn't take that functional with spin, so the electronic permittivity is HSE06's, on the same structure. In our tests HSE06's electronic permittivity was 5% below the measured one in MnO, and 7 to 25% below PBEsol+U's in four oxides."], "values": {"electronic_permittivity": "4.18 (in HSE06, on the structure from r²SCAN)", "static_permittivity": 17.6, "refractive_index": "2.045 (in HSE06, on the structure from r²SCAN)", "birefringence": "0.053 (in HSE06, on the structure from r²SCAN)", "lowest_optical_vibration_at_Γ_in_cm⁻¹": "67 (in r²SCAN)", "highest_vibration_at_Γ_without_the_longitudinal_shift_in_cm⁻¹": "603 (in r²SCAN)", "highest_vibration_at_Γ_with_the_longitudinal_shift_in_cm⁻¹": 614}, "structure": {"cell": {"a": 12.16, "b": 5.661, "c": 7.154}, "sites": [["Ba", "4c", 0.095, 0.25, 0.0687], ["Y", "4c", 0.2123, 0.25, 0.6146], ["Y", "4c", 0.4258, 0.25, 0.8962], ["Cu", "4c", 0.3394, 0.25, 0.2834], ["O", "4c", 0.3999, 0.25, 0.5816], ["O", "8d", 0.0677, 0.5073, 0.6646], ["O", "8d", 0.228, 0.005, 0.3549]], "relaxed_in": "r²SCAN", "starting_structure": "a measured one from the Crystallography Open Database"}, "notes_on_the_results": {"notes": ["Electronic permittivity ε∞, with the ions held: 4.26 along a, 4.23 along b and 4.05 along c, with a mean of 4.18. Well below the gap and above the vibrations, the mean gives a refractive index of 2.045, and the birefringence is 0.053.", "Born charges in e, as means over directions, with their range over an element's sites: Ba +2.79, Y +3.66 to +4.05, Cu +1.62, O −2.62 to −2.36.", "Static permittivity, with the ions free and the cell held: 16.6 along a, 17.6 along b and 18.7 along c, with a mean of 17.6. Of the 13.4 that the ions add to the mean, 1.68 comes from the vibration at 304 cm⁻¹ (kinetic energy 72% O and 21% Y), 1.22 from that at 99 cm⁻¹ (61% Ba, 19% O and 10% Y) and 1.18 from that at 220 cm⁻¹ (60% O, 26% Y and 14% Cu). The lowest vibration that adds 0.1 or more is at 97 cm⁻¹ (79% Ba), and adds 1.11. The polar vibrations' mean frequency, weighted by what each adds and taken over inverse squares, is 165 cm⁻¹.", "Optical vibrations at Γ, without the longitudinal shift, run from 67 to 603 cm⁻¹, and number 105. The lowest one's kinetic energy is 79% Ba and 14% Y, and the highest one's 100% O. With the field that a long polar wave brings, the highest frequency in any direction is 614 cm⁻¹, and that vibration's kinetic energy is 92% O.", "For comparison, the crystal was relaxed again and calculated wholly in PBEsol, with a U of 7 eV on Cu. Its volume there is 1.8% smaller. That gives a mean electronic permittivity of 5.19 and a static one of 19.7, with the lowest vibration at 64 cm⁻¹."]}, "run_times": {"this_calculation": ["Our DFT code, r²SCAN finite-difference Γ-point phonons with their ground state (72 atoms, 16 k-points, spin-polarised): 7.4 h on 16 vCPUs (Intel Xeon).", "Our DFT code, r²SCAN single point with Berry-phase polarisation, 55 runs (72 atoms, 48 k-points, spin-polarised): 15 to 56 min each on 16 vCPUs, summing to 27 h.", "Our DFT code, HSE06 single point (72 atoms, 8 k-points, spin-polarised): 5.5 min on 16 vCPUs (Intel Xeon).", "Our DFT code, HSE06 DFPT permittivity and Born charges with their ground state (72 atoms, 8 k-points, spin-polarised): 13 h on 32 vCPUs (Intel Xeon).", "Our DFT code, PBEsol+U single point, 3 runs (72 atoms, spin-polarised): from 20 s (16 k-points) to 74 s (48 k-points) on 16 vCPUs, summing to 2.1 min.", "Our DFT code, PBEsol+U search for the lowest filling of the orbitals (72 atoms, 4 k-points, spin-polarised, light settings): 45 s on 4 vCPUs (AMD EPYC).", "Our DFT code, PBEsol+U relaxation (72 atoms, 16 k-points, spin-polarised, 5 steps): 43 s on 16 vCPUs (AMD EPYC).", "Our DFT code, PBEsol+U single point with band energies, 3 runs (72 atoms, 48 k-points, spin-polarised): from 71 s (bands at 11 k-points) to 8.4 min (bands at 56 k-points) on 16 vCPUs, summing to 11 min.", "Our DFT code, PBEsol+U DFPT Γ-point phonons, permittivity and Born charges with their ground state (72 atoms, 16 k-points, 128-point k-mesh for the field's response in a reduced basis, spin-polarised): 9.3 h on 32 vCPUs (Intel Xeon).", "Together these used 1290 vCPU-hours."]}}